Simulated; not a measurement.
{"material": "amorphous SiO₂/largely crystalline HfO₂ with an oxide layer of 75% Ge and 25% Ta", "family": "dipole layers between amorphous silica and largely crystalline hafnia", "design": {"dopant": "Ta", "codopant": "Ge", "share": 75}, "added_cations_1e14_per_cm2": {"Ge": 5.44, "Ta": 1.81}, "method": "Learned potentials made this structure. NEP89 quenched the two films, and PET-MAD relaxed them, and then, with every mass set to 25 u, melted the middle of the stack at 5000 K, held it at 3200 K for 4.5 ps, cooled it to 1400 K in 9 ps and then to 100 K, and relaxed it. r²SCAN at 500 eV (PAW, Γ point, dipole correction) then relaxed it for up to 12 steps, towards 0.12 eV/Å. Atoms tagged 0 stayed where the potentials put them, and those tagged 2 moved as one body. The undoped stacks' and crystalline oxides' values were calculated beforehand in the DFT code, with the same PAW files. A threshold shift is the vacuum step of a blank, which is the same stack with a layer of HfO₂, less this stack's.", "check_against_measurements": "This method missed its check: for six elements, differences between mean shifts were 0.32 V off, where 0.25 was allowed and predicting no change gives 0.44. That supports a large change's direction, and not its size. The other quantities are unchecked. No measured shift was compared for Ge.", "limits": "There is no silicon channel, gate metal or fixed charge, and the layer was put at the interface by hand. The potentials have no explicit long-range electrostatics. PET-MAD's energies favour large dipoles more than r²SCAN's do, so it probably exaggerates differences between layers. The slab's free faces can set its gap. The melt's height is fixed by an assumed volume for each oxide, which the added thickness mostly repeats.", "note": "This is one small glass. Its step scatters from glass to glass by 0.6 to 1.2 V, depending on the layer, so only the mean of many is a prediction. A state's shares are as the DFT code divides it among the atoms, and another division would give other shares.", "zero_of_the_shifts": "The blank only adds HfO₂ to HfO₂, which should shift nothing, yet its vacuum step lies 0.26 ± 0.05 V from that of the stack with no layer, for an unknown cause. So the zero of these shifts is unsure by about that much, and those from the blank were mostly more negative than the measured ones. This layer's mean shift is negative from the blank and positive from the stack with no layer, so the calculation doesn't show which way it moves a threshold.", "threshold_shift_of_all_cells_V": {"mean": -0.209, "standard_error": 0.072, "cells": 126, "mean_from_the_stack_with_no_layer": 0.06}, "r2SCAN": {"vacuum_step_hafnia_less_silica_eV": -1.7, "slab_gap_eV": 4.03, "highest_filled_state_shares": {"O": 0.95, "Si": 0.0, "Hf": 0.05, "Ta": 0.0, "Ge": 0.0}, "lowest_empty_state_shares": {"O": 0.41, "Si": 0.01, "Hf": 0.23, "Ta": 0.28, "Ge": 0.07}, "threshold_shift_V": -0.141, "largest_force_left_eV_per_angstrom": 0.048, "dopants": {"Ge": {"effective_coordination_number": 4.23, "oxygen_bond_angstrom": 1.778, "share_of_its_oxygens_on_Si": 0.3, "share_of_its_oxygens_on_Hf": 0.57}, "Ta": {"effective_coordination_number": 4.85, "oxygen_bond_angstrom": 1.936, "share_of_its_oxygens_on_Si": 0.18, "share_of_its_oxygens_on_Hf": 0.55}}, "Si_O_Si_bridges": 42, "oxygens_on_one_Si": 12, "O_O_bonds": 0}, "structure_from_the_learned_potentials": {"cell_angstrom": [10.5, 10.5, 30.0], "elements": "O Si O Si O O Si Si O Si O Si O O O O Si O O O O Si Si O O O Si O O O O O Si O O O O Si O O O O Si O O Si Si Si O O O Si O O Si O O O O O O Si Si O O O O O Si Si Si Si O Hf O O Hf O O O Hf Hf O O O Hf O Hf O Hf O O Hf O O O O Hf O O O O O Hf Hf O O Hf Hf O O Hf Hf O Hf O O Hf O O O O O O O O Hf O Hf O Hf O O O O O O Hf O O O Hf Hf Hf O Ta O O Ta Ge O O Ge O O O O O O Ge O Ge O O Ge O O Ge O", "tags": "0011100001111100010101111001100101010111011010111111001101100000000000111122222221121211112122221211111121212222222221211112222111221212111121111111111111111111111111111", "positions_angstrom": [[10.264, 2.8, 5.721], [2.263, 7.018, 7.266], [4.425, 4.806, 13.154], [8.748, 0.396, 11.634], [3.727, 8.339, 11.127], [3.798, 2.827, 8.511], [10.419, 5.594, 7.761], [8.931, 3.667, 6.23], [3.517, 6.931, 6.263], [3.733, 8.703, 12.709], [4.684, 1.071, 10.522], [4.69, 2.594, 9.844], [7.667, 4.238, 11.788], [7.455, 0.23, 10.622], [2.628, 7.058, 8.846], [5.298, 7.05, 8.086], [6.586, 6.3, 8.679], [9.078, 0.763, 15.418], [7.691, 7.498, 8.744], [8.733, 6.519, 10.95], [1.378, 5.684, 7.082], [8.385, 10.048, 14.45], [1.611, 8.817, 14.708], [9.085, 2.604, 10.203], [10.31, 0.281, 11.063], [4.754, 1.205, 6.569], [3.985, 2.627, 6.906], [6.266, 2.35, 9.366], [0.553, 9.973, 14.995], [5.816, 10.239, 8.54], [1.142, 0.468, 6.351], [2.597, 8.604, 16.027], [9.658, 3.0, 8.791], [4.087, 7.447, 13.637], [2.437, 2.69, 6.358], [0.801, 4.413, 14.612], [10.167, 6.987, 8.538], [7.356, 5.804, 11.516], [4.258, 3.777, 10.818], [2.292, 9.191, 13.286], [7.506, 3.908, 5.444], [1.227, 8.267, 10.746], [6.16, 0.734, 9.791], [3.308, 9.922, 7.661], [10.186, 3.823, 12.32], [5.055, 7.336, 6.499], [0.342, 9.516, 10.152], [9.021, 7.41, 9.616], [6.344, 5.841, 10.223], [8.521, 1.799, 12.449], [9.358, 8.912, 9.972], [3.409, 4.606, 11.914], [1.452, 8.335, 6.758], [1.031, 9.946, 8.758], [2.579, 7.373, 10.445], [2.234, 3.656, 12.476], [5.306, 8.948, 6.276], [2.738, 5.946, 11.239], [6.75, 6.396, 12.893], [5.923, 6.235, 5.634], [10.247, 4.506, 8.943], [1.723, 9.815, 7.336], [6.281, 4.722, 6.205], [6.855, 5.044, 7.694], [4.933, 3.802, 6.277], [8.547, 2.899, 7.613], [9.44, 5.187, 6.54], [0.447, 2.175, 8.206], [0.943, 2.064, 6.637], [4.836, 10.209, 7.234], [0.894, 3.451, 13.32], [8.857, 3.182, 11.706], [0.656, 2.456, 20.431], [6.282, 9.04, 17.663], [0.62, 6.376, 24.493], [0.615, 8.817, 24.554], [9.369, 2.43, 24.132], [2.366, 6.425, 22.534], [4.115, 6.374, 24.491], [2.367, 1.177, 22.55], [2.366, 7.671, 24.123], [4.129, 4.871, 17.502], [8.757, 5.147, 15.669], [9.366, 9.15, 22.741], [4.366, 0.532, 15.727], [5.868, 2.429, 24.132], [4.282, 10.297, 20.86], [5.966, 0.815, 20.25], [8.66, 9.868, 12.877], [0.068, 9.047, 19.222], [5.863, 6.429, 22.533], [10.038, 2.652, 16.5], [0.619, 5.012, 23.016], [2.366, 3.895, 22.735], [7.617, 8.818, 24.556], [0.617, 3.574, 24.551], [7.707, 0.204, 20.919], [9.366, 7.673, 24.125], [5.671, 2.718, 20.121], [0.776, 7.256, 19.856], [4.14, 5.26, 20.991], [3.755, 7.69, 20.374], [4.42, 9.916, 18.174], [7.104, 3.895, 19.376], [4.117, 10.264, 23.032], [2.931, 6.523, 18.161], [9.369, 6.425, 22.537], [2.502, 2.743, 20.481], [7.618, 10.265, 23.035], [5.868, 3.9, 22.737], [7.618, 1.132, 24.509], [2.367, 2.427, 24.132], [0.617, 10.264, 23.033], [9.37, 3.895, 22.733], [7.62, 5.012, 23.014], [0.62, 1.13, 24.509], [4.115, 8.816, 24.553], [9.451, 6.243, 20.254], [4.118, 1.13, 24.508], [8.91, 8.033, 19.845], [3.174, 1.491, 19.164], [5.57, 8.491, 15.812], [6.612, 0.632, 18.274], [5.868, 9.154, 22.745], [7.62, 3.574, 24.547], [5.867, 1.181, 22.55], [5.866, 7.672, 24.123], [0.319, 10.178, 20.915], [5.307, 6.11, 14.251], [8.173, 9.626, 17.239], [4.116, 5.011, 23.016], [2.366, 9.15, 22.741], [7.477, 5.351, 20.868], [9.368, 1.176, 22.551], [0.651, 5.08, 20.929], [7.615, 6.377, 24.487], [9.811, 0.452, 18.573], [9.616, 1.24, 20.507], [1.997, 9.469, 18.912], [8.418, 2.397, 19.351], [4.116, 3.573, 24.548], [8.385, 1.345, 17.486], [2.339, 6.05, 20.196], [5.61, 6.609, 20.465], [6.118, 8.205, 19.411], [3.436, 1.168, 17.264], [3.325, 5.719, 15.797], [0.025, 8.036, 17.3], [1.916, 6.802, 16.452], [5.31, 9.905, 14.791], [5.661, 5.363, 18.806], [1.723, 1.218, 16.603], [3.532, 9.269, 19.604], [0.802, 1.936, 13.894], [7.588, 7.165, 17.098], [0.976, 7.3, 14.798], [5.873, 5.387, 16.17], [2.746, 4.23, 19.18], [7.239, 3.473, 17.37], [8.962, 8.155, 16.572], [8.7, 8.512, 14.902], [0.376, 1.198, 15.407], [8.587, 5.287, 18.59], [4.842, 9.828, 13.114], [7.548, 5.293, 16.944], [4.0, 2.927, 17.05], [0.713, 5.383, 17.06], [10.279, 4.348, 16.02], [6.893, 0.118, 14.744]]}, "structure_after_r2SCAN": {"cell_angstrom": [10.5, 10.5, 30.0], "elements": "O Si O Si O O Si Si O Si O Si O O O O Si O O O O Si Si O O O Si O O O O O Si O O O O Si O O O O Si O O Si Si Si O O O Si O O Si O O O O O O Si Si O O O O O Si Si Si Si O Hf O O Hf O O O Hf Hf O O O Hf O Hf O Hf O O Hf O O O O Hf O O O O O Hf Hf O O Hf Hf O O Hf Hf O Hf O O Hf O O O O O O O O Hf O Hf O Hf O O O O O O Hf O O O Hf Hf Hf O Ta O O Ta Ge O O Ge O O O O O O Ge O Ge O O Ge O O Ge O", "tags": "0011100001111100010101111001100101010111011010111111001101100000000000111122222221121211112122221211111121212222222221211112222111221212111121111111111111111111111111111", "positions_angstrom": [[10.264, 2.8, 5.721], [2.263, 7.018, 7.266], [4.489, 4.833, 13.082], [8.781, 0.407, 11.561], [3.838, 8.385, 10.955], [3.798, 2.827, 8.511], [10.419, 5.594, 7.761], [8.931, 3.667, 6.23], [3.517, 6.931, 6.263], [3.96, 8.74, 12.526], [4.752, 1.138, 10.526], [4.759, 2.638, 9.798], [7.735, 4.228, 11.802], [7.493, 0.26, 10.553], [2.628, 7.058, 8.846], [5.298, 7.05, 8.086], [6.586, 6.3, 8.679], [9.322, 0.683, 15.223], [7.691, 7.498, 8.744], [8.79, 6.489, 10.917], [1.378, 5.684, 7.082], [8.61, 9.934, 14.336], [1.922, 8.799, 14.557], [9.091, 2.584, 10.198], [10.355, 0.314, 11.028], [4.754, 1.205, 6.569], [3.985, 2.627, 6.906], [6.304, 2.355, 9.261], [0.798, 9.884, 14.893], [5.816, 10.239, 8.54], [1.142, 0.468, 6.351], [2.869, 8.564, 15.898], [9.658, 3.0, 8.791], [4.217, 7.465, 13.448], [2.437, 2.69, 6.358], [1.136, 4.283, 14.448], [10.167, 6.987, 8.538], [7.422, 5.788, 11.493], [4.434, 3.894, 10.71], [2.598, 9.339, 13.187], [7.506, 3.908, 5.444], [1.295, 8.304, 10.776], [6.189, 0.766, 9.748], [3.308, 9.922, 7.661], [10.275, 3.762, 12.276], [5.055, 7.336, 6.499], [0.379, 9.52, 10.161], [9.029, 7.412, 9.605], [6.386, 5.834, 10.224], [8.551, 1.774, 12.441], [9.397, 8.898, 10.006], [3.522, 4.64, 11.815], [1.452, 8.335, 6.758], [1.031, 9.946, 8.758], [2.63, 7.405, 10.421], [2.358, 3.587, 12.206], [5.306, 8.948, 6.276], [2.81, 5.996, 11.224], [6.852, 6.412, 12.863], [5.923, 6.235, 5.634], [10.247, 4.506, 8.943], [1.723, 9.815, 7.336], [6.281, 4.722, 6.205], [6.855, 5.044, 7.694], [4.933, 3.802, 6.277], [8.547, 2.899, 7.613], [9.44, 5.187, 6.54], [0.447, 2.175, 8.206], [0.943, 2.064, 6.637], [4.836, 10.209, 7.234], [1.081, 3.353, 13.128], [8.909, 3.16, 11.708], [0.998, 2.327, 20.244], [6.59, 8.888, 17.392], [0.975, 6.244, 24.248], [0.969, 8.685, 24.31], [9.724, 2.297, 23.887], [2.72, 6.293, 22.289], [4.47, 6.242, 24.246], [2.721, 1.045, 22.305], [2.72, 7.539, 23.878], [4.423, 4.74, 17.282], [9.077, 5.005, 15.445], [9.721, 9.018, 22.496], [4.585, 0.368, 15.483], [6.223, 2.297, 23.887], [4.632, 10.16, 20.618], [6.317, 0.678, 20.014], [8.686, 9.815, 12.746], [0.382, 8.921, 18.991], [6.218, 6.297, 22.289], [10.346, 2.542, 16.319], [0.974, 4.88, 22.771], [2.721, 3.763, 22.49], [7.972, 8.685, 24.311], [0.972, 3.442, 24.306], [8.055, 0.06, 20.685], [9.721, 7.541, 23.88], [5.98, 2.576, 19.898], [1.099, 7.12, 19.596], [4.48, 5.14, 20.752], [4.103, 7.568, 20.134], [4.737, 9.775, 17.924], [7.403, 3.755, 19.144], [4.471, 10.132, 22.787], [3.26, 6.415, 17.947], [9.724, 6.293, 22.292], [2.84, 2.615, 20.262], [7.973, 10.133, 22.79], [6.223, 3.768, 22.492], [7.973, 1.0, 24.264], [2.722, 2.295, 23.888], [0.971, 10.132, 22.788], [9.725, 3.763, 22.488], [7.975, 4.879, 22.769], [0.975, 0.998, 24.264], [4.47, 8.684, 24.308], [9.792, 6.094, 19.994], [4.473, 0.998, 24.263], [9.236, 7.879, 19.619], [3.474, 1.35, 18.946], [5.772, 8.242, 15.555], [6.918, 0.48, 18.039], [6.223, 9.022, 22.5], [7.975, 3.442, 24.302], [6.222, 1.049, 22.305], [6.221, 7.54, 23.878], [0.644, 10.033, 20.673], [5.398, 6.132, 14.193], [8.516, 9.456, 17.077], [4.471, 4.879, 22.771], [2.72, 9.018, 22.497], [7.821, 5.202, 20.623], [9.722, 1.044, 22.306], [1.003, 4.943, 20.686], [7.97, 6.245, 24.242], [10.136, 0.336, 18.339], [9.957, 1.114, 20.26], [2.317, 9.338, 18.686], [8.709, 2.255, 19.155], [4.471, 3.44, 24.304], [8.67, 1.222, 17.27], [2.672, 5.932, 19.958], [5.948, 6.474, 20.219], [6.442, 8.059, 19.126], [3.721, 1.043, 17.039], [3.634, 5.672, 15.605], [0.344, 7.881, 17.07], [2.192, 6.746, 16.268], [5.543, 9.723, 14.597], [5.963, 5.213, 18.586], [2.02, 1.168, 16.378], [3.863, 9.144, 19.361], [1.005, 1.823, 13.669], [7.88, 7.019, 16.829], [1.354, 7.249, 14.568], [6.154, 5.232, 15.986], [3.081, 4.103, 18.953], [7.553, 3.317, 17.145], [9.273, 8.005, 16.355], [9.036, 8.402, 14.695], [0.635, 1.121, 15.216], [8.893, 5.149, 18.327], [5.198, 9.748, 12.89], [7.844, 5.143, 16.7], [4.331, 2.79, 16.831], [1.04, 5.273, 16.868], [10.598, 4.236, 15.842], [7.13, -0.098, 14.837]]}, "run_times": ["melt and quench of 2 cells with the learned potential PET-MAD, 64 runs (169 atoms): 2,138 to 6,758 s each on 4 vCPUs (AMD EPYC, Intel Xeon).", "r²SCAN relaxation, 127 runs (169 atoms): 109 to 902 s each on 16 vCPUs (AMD EPYC, Intel Xeon).", "HSE06 single point, 4 runs (169 atoms): 449 to 876 s each on 16 vCPUs (AMD EPYC, Intel Xeon)."]}